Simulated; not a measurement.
{"formula": "MnF2", "space_group": "P4_2/mnm", "property": "the electronic and static permittivities, Born charges and optical vibrations at Γ", "method": {"name": "the dielectric response, starting from the crystal as relaxed in revPBE+D3", "program": "our DFT code", "run_in": "revPBE+D3", "as_run": ["Our DFT code calculated the response to a field and the vibrations at Γ by perturbation theory in revPBE+D3, for the relaxed crystal, in its magnetic order."], "by_quantity": ["birefringence: revPBE+D3, of the electrons alone, at long wavelengths; in size", "refractive index: revPBE+D3, of the electrons alone, at long wavelengths"], "in_general": "Perturbation theory gives the electronic permittivity and, except in most magnets, the Born charges. Where it can't take the ground state's functional, another stands in. Harmonic vibrations give the ions' part. Against measurements, r²SCAN's electronic permittivity was typically 5% off (HSE06's 2%), at worst 31% high or 66% low, and the top frequency 3%. Across 120 crystals, r²SCAN's static permittivity was typically 4% off below 20, and 21% above. Our DFT code gives the electrons' response and force constants. A repeat uses VASP. Our own scripts take slopes where runs give only forces or Berry phases, impose symmetry and sum rules, find the modes, and apply Gonze and Lee's formulas."}, "notes": ["Our DFT code calculated the response to a field and the vibrations at Γ by perturbation theory in revPBE+D3, for the relaxed crystal, in its magnetic order."], "caution": "Some of these results are doubtful; see the notes after them.", "values": {"electronic_permittivity": 2.79, "static_permittivity": 9.4, "refractive_index": 1.672, "birefringence": 0.0, "lowest_optical_vibration_at_Γ_in_cm⁻¹": 44, "highest_vibration_at_Γ_without_the_longitudinal_shift_in_cm⁻¹": 452, "highest_vibration_at_Γ_with_the_longitudinal_shift_in_cm⁻¹": 466}, "structure": {"cell": {"a": 4.91, "c": 3.337}, "sites": [["Mn", "2a", 0, 0, 0], ["F", "4f", 0.3031, 0.3031, 0]], "relaxed_in": "revPBE+D3", "starting_structure": "a measured one from the Crystallography Open Database"}, "notes_on_the_results": {"notes": ["Electronic permittivity ε∞, with the ions held: 2.79 in the plane of a and b and 2.79 along c, with a mean of 2.79. Well below the gap and above the vibrations, the mean gives a refractive index of 1.672, and the birefringence is 0.000.", "Born charges in e, as means over directions: Mn +2.45 (principal values +2.14, +2.58 and +2.64), F −1.23 (principal values −1.67, −1.32 and −0.68).", "Static permittivity, with the ions free and the cell held: 9.50 in the plane of a and b and 9.28 along c, with a mean of 9.43. Of the 6.63 that the ions add to the mean, 3.05 comes from the vibration at 145 cm⁻¹ (kinetic energy 73% F and 27% Mn), 2.16 from that at 242 cm⁻¹ (59% F and 41% Mn) and 1.39 from that at 337 cm⁻¹ (84% F and 16% Mn). The polar vibrations' mean frequency, weighted by what each adds and taken over inverse squares, is 184 cm⁻¹.", "Optical vibrations at Γ, without the longitudinal shift, in cm⁻¹: 44, 110, 145* (×2), 209 (×2), 218, 242*, 246* (×2), 293, 301, 337* (×2), 452. Those marked * are infrared-active. The lowest one's kinetic energy is 100% F, and the highest one's 100% F. With the field that a long polar wave brings, the highest frequency in any direction is 466 cm⁻¹, and that vibration's kinetic energy is 70% F and 30% Mn."], "on_the_method": {"caveats": ["D3's coefficients change steeply with this crystal's size, which may have given it a false cell, energy, modulus or magnetic order."]}}, "run_times": {"this_calculation": ["Our DFT code, revPBE+D3 DFPT Γ-point phonons, permittivity and Born charges with their ground state (6 atoms, 180 k-points, 360-point k-mesh for the field's response in a reduced basis, spin-polarised): 2.2 min on 16 vCPUs (Intel Xeon)."]}}